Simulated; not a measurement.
{"material": "Ba3Cd2As4", "space_group": "C2/m (12)", "method": "Plane-wave PAW DFT in our DFT code, on a perfect, fully ordered crystal, which may really be disordered, or stable only at another pressure or temperature. The main method, r²SCAN, relaxed it at 0 K within its space group, and searched its primitive cell for a lower electronic or magnetic state. Its Fermi surface is in r²SCAN, PBEsol, LAK (the meta-GGA of Lebeda, Aschebrock and Kümmel), HSE06 and r²SCAN with spin–orbit coupling, all from that structure and any moments, with no further search. Spin–orbit coupling is left out unless it's named. The interpolated bands were cut into sheets at a row of energies, for a thermal mean at 295 K, and Chambers's formula was summed over the electrons' semiclassical orbits on them, without magnetic breakdown. Except in any section on phonons, the scattering isn't calculated. Every state is assumed to have either the same mean free path λ or the same relaxation time, whose size then cancels from the weak-field Hall coefficient. The Hall tensors for assumed scattering in r²SCAN, PBEsol, LAK and r²SCAN with spin–orbit coupling, at 295 and 0 K, and any bands' parts of them, come instead from further runs, in which our own code summed the weak-field limit of Chambers's formula over the sheets' triangles, with no orbits. Those sheets were cut at the usual accuracy.", "definitions": "The Hall tensor R is that of E = (R B) × J, and is negative for electrons. Its mean is a third of its trace. The Hall density is 1/|eR|, from that mean, and counts the carriers only for a single round pocket. ρλ is the resistivity times an equal path, and its mean is that of the mean conductivity. The Hall mobility is the size of the mean R over the mean resistivity, so in an anisotropic metal it mixes directions. It's left out where the anisotropy is extreme, or puts it above the mobility for every choice of axes. The ballistic conductance is per area of the named plane. x lies along a, y in the plane of a and b, and z at right angles to both.", "tests": "Our tests, as shares of a Hall tensor's largest component (or of 0.5e-10 m³/C, if that is more), for assumed scattering: in the main method, finer meshes and sheets moved about 4,000 metals' tensors at 0 K by a median 0.3%, about one in 100 by over 10%, and the worst by 56%. Our own sum over the triangles stands in for the orbits where the usual sheets failed, where ρλ differs over tenfold between directions, or where the tensors at 0 and 295 K lie very far apart. In PBEsol, VASP with BoltzTraP2 repeated 131 cells of up to 8 atoms within a median 2.5% for equal paths and 5% for equal times, though a tenth were over about 20% off, and the worst 73%. The finer settings moved the mean transverse magnetoresistance at 100 T nm by a median 0.3% of itself and up to 20%, where it's over 0.001%. HSE06's k-mesh is twice as coarse as the others', and neither it nor the phonons' meshes were tested.", "lab_check": "Our Hall coefficients missed their lab check, which was fixed beforehand for equal paths. In 15 nonmagnetic compounds at room temperature, two of them silicides and none an aluminide, the main method's differed from the measured ones by a median 59%, with one sign wrong, and 5 of 14 elements' signs were wrong too. For equal times the compounds' differed by 57%, with no sign wrong. With the phonons' own scattering they differed by 39%, with no sign wrong, in the 14 that gave a value. Most of the measurements are of films or were read off figures, and three doubtful ones were left out. Other studies of three of our worst misses, which we looked for only afterwards, differ from those used by up to tenfold and lie nearer to ours, so these figures may overstate our errors up to twofold.", "doubts": ["Dispersion may matter to its structure, and was left out, so any weakly bound layers or chains may lie too far apart.", "Some of these results are doubtful; see the notes after them."], "with_the_phonons'_scattering": "Its phonons weren't calculated, so its stability is unchecked too.", "Hall_coefficient_at_295_K_for_assumed_scattering_1e-10_m3_C": {"r²SCAN": {"equal_mean_free_paths": {"xx": 112.0, "xz": 9.21, "yy": -98.2, "zx": 26.8, "zz": 101.0, "mean": 38.3}, "equal_relaxation_times": {"xx": 270.0, "xz": -20.2, "yy": 77.4, "zx": -497.0, "zz": 70.9, "mean": 139.0}}, "PBEsol": {"equal_mean_free_paths": {"xx": 46.2, "xz": -34.6, "yy": 72.0, "zx": -67.2, "zz": 101.0, "mean": 72.9}, "equal_relaxation_times": {"xx": 124.0, "xz": -21.6, "yy": 58.7, "zx": -248.0, "zz": 60.3, "mean": 80.9}}, "LAK": {"equal_mean_free_paths": {"xx": 374.0, "xz": -288.0, "yy": 447.0, "zx": -1190.0, "zz": 527.0, "mean": 449.0}, "equal_relaxation_times": {"xx": 755.0, "xz": -234.0, "yy": 552.0, "zx": -1900.0, "zz": 453.0, "mean": 587.0}}, "r²SCAN with spin–orbit coupling": {"equal_mean_free_paths": {"xx": 114.0, "xz": -47.8, "yy": 21.3, "zx": -146.0, "zz": 171.0, "mean": 102.0}, "equal_relaxation_times": {"xx": 269.0, "xz": -38.5, "yy": 101.0, "zx": -567.0, "zz": 92.2, "mean": 154.0}}}, "no_result": {"HSE06": "It has a gap, or at least no Fermi surface that could be resolved at 0 K."}, "its_mean_for_equal_paths": {"sign": "All 4 methods with a value have it positive, though they share that assumption.", "range_across_methods_1e-10_m3_C": 411.0, "as_percent_of_their_mean_size": 250.0}, "from_that_mean": {"r²SCAN": {"sign": "as of holes", "Hall_density_1e22_per_cm3": 0.163, "Hall_density_per_atom": 0.0489, "Hall_mobility_for_each_nm_of_path_cm2_V_s": 1.45}, "PBEsol": {"sign": "as of holes", "Hall_density_1e22_per_cm3": 0.0856, "Hall_density_per_atom": 0.0257, "Hall_mobility_for_each_nm_of_path_cm2_V_s": 4.8}, "LAK": {"sign": "as of holes", "Hall_density_1e22_per_cm3": 0.0139, "Hall_density_per_atom": 0.00417, "Hall_mobility_for_each_nm_of_path_cm2_V_s": 6.68}, "r²SCAN with spin–orbit coupling": {"sign": "as of holes", "Hall_density_1e22_per_cm3": 0.0611, "Hall_density_per_atom": 0.0183, "Hall_mobility_for_each_nm_of_path_cm2_V_s": 3.39}}, "by_band_in_r²SCAN_for_equal_paths": {"about": "The bands near the Fermi level, upwards in energy, but for those with next to no part. Two that a screw axis sticks together on a face of the zone count as one.", "bands": [{"percent_of_the_conductivity": 53.0, "part_of_the_mean_Hall_coefficient_1e-10_m3_C": 258.0}, {"percent_of_the_conductivity": 47.0, "part_of_the_mean_Hall_coefficient_1e-10_m3_C": -219.0}]}, "magnetoresistance": {"about": "The rise of the resistivity in a field, in % and to no finer than 0.001, for equal paths. It depends only on the field times the path. A mean is over fields and currents along x, y and z. These values have no lab check.", "transverse_mean": {"r²SCAN": {"100 T nm": 7.0, "1000 T nm": 170.0}, "PBEsol": {"100 T nm": 7.7, "1000 T nm": 170.0}, "LAK": {"100 T nm": 4.8, "1000 T nm": 180.0}, "r²SCAN with spin–orbit coupling": {"100 T nm": 7.0, "1000 T nm": 170.0}}, "longitudinal_mean": {"r²SCAN": {"100 T nm": 4.1, "1000 T nm": 41.0}, "PBEsol": {"100 T nm": 5.2, "1000 T nm": 67.0}, "LAK": {"100 T nm": 1.5, "1000 T nm": 9.5}, "r²SCAN with spin–orbit coupling": {"100 T nm": 3.6, "1000 T nm": 40.0}}, "in_r²SCAN_at_100_T_nm": {"field along x": {"current along x": 7.0, "current along y": 12.0, "current along z": 8.2}, "field along y": {"current along x": 7.6, "current along y": 1.9, "current along z": 5.3}, "field along z": {"current along x": 4.5, "current along y": 4.0, "current along z": 3.3}}}, "Fermi_surface": {"r²SCAN": {"rho_lambda_1e-16_ohm_m2": {"xx": 1890.0, "xz": 639.0, "yy": 226.0, "zx": 639.0, "zz": 390.0, "mean": 264.0}, "mean_speed_1e5_m_s": 2.92, "ballistic_conductance_1e15_S_m2": {"(001)": 0.0371, "(100)": 0.00796, "(010)": 0.0303, "(110)": 0.0292, "(101)": 0.031, "(011)": 0.0333, "(111)": 0.0312}}, "PBEsol": {"rho_lambda_1e-16_ohm_m2": {"xx": 1560.0, "xz": 588.0, "yy": 121.0, "zx": 588.0, "zz": 327.0, "mean": 152.0}, "mean_speed_1e5_m_s": 3.66, "ballistic_conductance_1e15_S_m2": {"(001)": 0.0623, "(100)": 0.0122, "(010)": 0.0549, "(110)": 0.0529, "(101)": 0.0512, "(011)": 0.0587, "(111)": 0.0547}}, "LAK": {"rho_lambda_1e-16_ohm_m2": {"xx": 4740.0, "xz": 1450.0, "yy": 475.0, "zx": 1450.0, "zz": 956.0, "mean": 673.0}, "mean_speed_1e5_m_s": 2.37, "ballistic_conductance_1e15_S_m2": {"(001)": 0.0131, "(100)": 0.00307, "(010)": 0.0136, "(110)": 0.0131, "(101)": 0.0112, "(011)": 0.0136, "(111)": 0.0128}}, "r²SCAN with spin–orbit coupling": {"rho_lambda_1e-16_ohm_m2": {"xx": 2110.0, "xz": 682.0, "yy": 247.0, "zx": 682.0, "zz": 423.0, "mean": 302.0}, "mean_speed_1e5_m_s": 2.7, "ballistic_conductance_1e15_S_m2": {"(001)": 0.0318, "(100)": 0.00689, "(010)": 0.0272, "(110)": 0.0262, "(101)": 0.0269, "(011)": 0.0294, "(111)": 0.0276}}}, "at_0_K": {"Hall_coefficient_1e-10_m3_C": {"r²SCAN": {"equal_mean_free_paths": {"xx": 110.0, "xz": 143.0, "yy": -70.4, "zx": 610.0, "zz": 61.8, "mean": 33.9}, "equal_relaxation_times": {"xx": 421.0, "xz": 23.0, "yy": 117.0, "zx": -529.0, "zz": 70.8, "mean": 203.0}}, "PBEsol": {"equal_mean_free_paths": {"xx": -17.2, "xz": -55.6, "yy": 387.0, "zx": -128.0, "zz": 64.2, "mean": 145.0}, "equal_relaxation_times": {"xx": 120.0, "xz": -28.5, "yy": 168.0, "zx": -258.0, "zz": 73.6, "mean": 121.0}}, "LAK": {"equal_mean_free_paths": {"xx": 717.0, "xz": -76.9, "yy": -410.0, "zx": -1970.0, "zz": -257.0, "mean": 16.8}, "equal_relaxation_times": {"xx": 2340.0, "xz": -45.6, "yy": 1210.0, "zx": -3990.0, "zz": 183.0, "mean": 1240.0}}, "HSE06": "It has a gap, or at least no Fermi surface that could be resolved at 0 K.", "r²SCAN with spin–orbit coupling": {"equal_mean_free_paths": {"xx": 176.0, "xz": 83.0, "yy": -1.79, "zx": 435.0, "zz": 158.0, "mean": 111.0}, "equal_relaxation_times": {"xx": 505.0, "xz": 22.8, "yy": 256.0, "zx": -629.0, "zz": 119.0, "mean": 293.0}}}, "largest_change_of_a_component_with_finer_meshes_and_sheets_in_r²SCAN": {"equal_mean_free_paths": {"1e-10_m3_C": 1.6, "percent_of_the_largest_component": 0.3}, "equal_relaxation_times": {"1e-10_m3_C": 4.1, "percent_of_the_largest_component": 0.8}}}, "copper_calculated_likewise": {"Hall_coefficient_at_295_K_1e-10_m3_C": {"with_the_phonons'_scattering": {"r²SCAN": -0.399, "PBEsol": -0.389, "RPBE": -0.477}, "equal_mean_free_paths": {"r²SCAN": -0.357, "PBEsol": -0.358, "LAK": -0.35, "HSE06": -0.375}, "equal_relaxation_times": {"r²SCAN": -0.452, "PBEsol": -0.453, "LAK": -0.444, "HSE06": -0.472}}, "transverse_magnetoresistance_at_100_T_nm_percent": {"r²SCAN": 0.027, "PBEsol": 0.027, "LAK": 0.027, "HSE06": 0.028}}, "structure_in_r²SCAN": {"conventional_cell": {"lengths_A": [17.1864, 4.6237, 7.3519], "angles_deg": [90.0, 112.34, 90.0]}, "primitive_vectors_A": [[8.5932, -2.3118, 0.0], [8.5932, 2.3118, 0.0], [-2.7944, 0.0, 6.8001]], "fractional_sites": [["Ba", 0.0, 0.0, 0.0], ["Ba", 0.1422, 0.1422, 0.5774], ["Ba", 0.8578, 0.8578, 0.4226], ["Cd", 0.3306, 0.3306, 0.0297], ["Cd", 0.6694, 0.6694, 0.9703], ["As", 0.2071, 0.2071, 0.1897], ["As", 0.7929, 0.7929, 0.8103], ["As", 0.494, 0.494, 0.3261], ["As", 0.506, 0.506, 0.6739]]}, "notes_on_the_results": {"doubts": ["In r²SCAN, PBEsol, LAK and r²SCAN with spin–orbit coupling its Fermi surface is small, so a slight shift of its bands or slight doping could change these values greatly.", "It has a gap, or nearly one, in HSE06, so it may be no metal. A hybrid's coarse mesh can open a false gap.", "For a field along at least one axis, the Hall coefficient's sign depends on the scattering.", "In r²SCAN its bands' parts of the mean Hall coefficient for equal paths nearly cancel, so unequal scattering could change even its sign.", "In r²SCAN its ρλ differs 14-fold between directions, so a polycrystal's Hall coefficient can lie far from this mean.", "In r²SCAN and r²SCAN with spin–orbit coupling the Hall tensor's terms change sharply with energy, which our row of energies may not resolve, so at 295 K it may be 10% off or more."]}, "run_times": ["r²SCAN relaxation of the crystal, with a search for lower electronic states, in our DFT code (9 atoms): 847 s on 32 vCPUs (Intel Xeon).", "r²SCAN Fermi sheets at 295 K, with their orbits in a magnetic field, in our DFT code (9 atoms): 180 s on 16 vCPUs (Intel Xeon).", "r²SCAN Fermi sheets at 0 K, with their orbits in a magnetic field, in our DFT code, 2 runs (9 atoms): 66 to 636 s each on 16 vCPUs (Intel Xeon).", "PBEsol Fermi sheets at 295 K, with their orbits in a magnetic field, in our DFT code (9 atoms): 157 s on 16 vCPUs (Intel Xeon).", "PBEsol Fermi sheets at 0 K, with their orbits in a magnetic field, in our DFT code (9 atoms): 126 s on 16 vCPUs (Intel Xeon).", "LAK Fermi sheets at 295 K, with their orbits in a magnetic field, in our DFT code (9 atoms): 179 s on 16 vCPUs (Intel Xeon).", "LAK Fermi sheets at 0 K, with their orbits in a magnetic field, in our DFT code (9 atoms): 94 s on 16 vCPUs (Intel Xeon).", "HSE06 Fermi sheets at 295 K, with their orbits in a magnetic field, in our DFT code (9 atoms): 250 s on 16 vCPUs (Intel Xeon).", "HSE06 Fermi sheets at 0 K, with their orbits in a magnetic field, in our DFT code (9 atoms): 161 s on 16 vCPUs (Intel Xeon).", "r²SCAN with spin–orbit coupling Fermi sheets at 295 K, with their orbits in a magnetic field, in our DFT code (9 atoms): 371 s on 16 vCPUs (AMD EPYC).", "r²SCAN with spin–orbit coupling Fermi sheets at 0 K, with their orbits in a magnetic field, in our DFT code (9 atoms): 854 s on 16 vCPUs (Intel Xeon).", "r²SCAN Fermi sheets at 295 K, for the sum over their triangles, in our DFT code (9 atoms): 228 s on 16 vCPUs (AMD EPYC).", "PBEsol Fermi sheets at 295 K, for the sum over their triangles, in our DFT code (9 atoms): 165 s on 16 vCPUs (AMD EPYC).", "LAK Fermi sheets at 295 K, for the sum over their triangles, in our DFT code (9 atoms): 170 s on 16 vCPUs (AMD EPYC).", "r²SCAN with spin–orbit coupling Fermi sheets at 295 K, for the sum over their triangles, in our DFT code, in which at least one calculation stopped for want of memory (9 atoms): 820 s on 16 vCPUs (Intel Xeon).", "r²SCAN with spin–orbit coupling Fermi sheets at 295 K, for the sum over their triangles, in our DFT code (9 atoms): 597 s on 32 vCPUs (AMD EPYC).", "r²SCAN Fermi sheets at 0 K, for the sum over their triangles, in our DFT code (9 atoms): 323 s on 16 vCPUs (Intel Xeon)."]}